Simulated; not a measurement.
{"formula": "NaCaInBr4", "space_group": "Imma", "property": "spin–orbit splittings at the band edges", "method": {"name": "r²SCAN with spin–orbit coupling", "program": "dft", "known_error": "In our tests on 11 semiconductors with no atom heavier than tellurium, r²SCAN's split-off energies were typically 5% under the measured ones (in Carrier and Wei, arXiv:cond-mat/0403409), while its gaps are usually too narrow, and its spin splittings have had only one test against measurement (Sakano et al., arXiv:1205.3005)."}, "notes": ["The bands, and so the gap, were made self-consistent with spin–orbit coupling, with no atom moved.", "The crystal has an inversion, which with time reversal keeps every level twofold, so no band's spins are split.", "Coordinates of k are in the reciprocal axes of the conventional cell.", "The remaining notes are on the crystal's structure and ground state.", "The gap of a halide in r²SCAN+rVV10 is typically 25 to 35% too narrow, by our tests."], "structure": {"cell": {"a": 8.614, "b": 10.147, "c": 10.676}, "sites": [["Na", "4a", 0, 0, 0], ["Ca", "4c", 0.25, 0.25, 0.25], ["In", "4e", 0, 0.25, 0.6916], ["Br", "8h", 0, 0.0602, 0.2666], ["Br", "8i", 0.2151, 0.25, 0.9832]], "relaxed_in": "r²SCAN+rVV10", "starting_structure": "a calculated one from the Alexandria database"}, "values": {"r²SCAN_gap_without_the_coupling_eV": 3.43, "r²SCAN_gap_with_the_coupling_eV": 3.38, "valence_top_at": "zone-boundary point k = (0.5, 0.5, 0.5)", "conduction_bottom_at": "near k = (0.08, 0, 0)", "valence_spin_splitting_meV": 0, "valence_spin_splitting_coefficient_α_eV_Å": 0, "conduction_spin_splitting_meV": 0, "conduction_spin_splitting_coefficient_α_eV_Å": 0}, "ground_state": {"method": "r²SCAN+rVV10", "program": "dft", "energy_above_hull_meV_per_atom": 58, "magnetic_order": "none"}, "notes_on_the_results": {"notes": ["Without the coupling, neither edge is a threefold level that lies clear of the other bands, so no split-off energy is given."]}, "run_times": {"this_property": ["r²SCAN single point, 2 runs (14 atoms): 11 s (3×3×3 k-mesh) and 21 s (96 k-points) on 4 vCPUs (Intel Xeon).", "r²SCAN single point with band energies, 3 runs (14 atoms, 3×3×3 k-mesh): from 10 s (bands at 45 k-points) to 17 s (bands at 56 k-points) on 16 vCPUs (Intel Xeon), summing to 38 s.", "r²SCAN+SOC single point with band energies (14 atoms, 3×3×3 k-mesh, with a search for the band edges over many further k-points): 20 s on 16 vCPUs (Intel Xeon).", "Together these used 18 vCPU-minutes."]}}